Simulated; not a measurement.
{"formula": "Rb4PbPa3O12", "space_group": "Im-3m", "property": "Bader charges", "method": {"name": "r²SCAN, with Bader's analysis of the density", "program": "our DFT code", "known_error": "In our tests on over 100 crystals, our DFT code's and VASP's mean charges of an element differed by 0.01 e in the median, and by about 0.3 e at most, in perchlorates, where our DFT code's match a calculation with all the electrons."}, "notes": ["Sites are numbered by element in the order of the structure's list, and are given only where an element's atoms differ by 0.05 e or more.", "A Bader charge is not an oxidation state: in a salt it's usually smaller, and in an alloy it also counts how the atoms share the space.", "Our own script averages the atoms' charges, and gives any maximum of the density on a bond between two like atoms of a non-metal or metalloid to those atoms.", "Electrons between the atoms, as in an electride, count as an atom's unless the density has a maximum there.", "The values leave out spin–orbit coupling.", "The remaining notes are on the crystal's structure and ground state.", "Few compounds of Pa have been made, so a missing competing phase is likelier than usual.", "Without a U, r²SCAN can turn an insulating oxide or halide with moments into a metal.", "r²SCAN can give a metal moments that are too large, or that the real one lacks, and can choose the wrong order."], "caution": "The crystal's structure or ground state is in some doubt; see the notes after the results.", "structure": {"cell": {"a": 8.708}, "sites": [["Rb", "8c", 0.25, 0.25, 0.25], ["Pb", "2a", 0, 0, 0], ["Pa", "6b", 0, 0.5, 0.5], ["O", "12d", 0.25, 0, 0.5], ["O", "12e", 0.2549, 0, 0]], "relaxed_in": "r²SCAN", "starting_structure": "a calculated one from the Alexandria database"}, "values": {"mean_charges_e": {"Rb": 0.85, "Pb": 2.1, "Pa": 2.95, "O": -1.2}, "charges_of_unlike_sites_e": {"O1": -1.22, "O2": -1.17}, "mean_basin_volumes_Å3": {"Rb": 22.5, "Pb": 14.5, "Pa": 15.4, "O": 15.0}}, "ground_state": {"method": "r²SCAN", "program": "our DFT code", "energy_above_hull_meV_per_atom": 52, "magnetic_order": "ferromagnetic", "kind_of_order_is_decided_in_this_method": false}, "notes_on_the_results": {"notes": ["The remaining notes are on the crystal's structure and ground state.", "The magnetic order is undecided, since the lowest states are too close to rank with confidence.", "The ground state's Fermi level lies about 0.2 eV below a gap of about 2.2 eV, with 1 hole between them for every 20 atoms. A functional without exact exchange, or a high symmetry, can spread out a carrier that the real crystal traps.", "The moments vanish in a run with spin–orbit coupling, so the magnetic order that is given may exist only without it."]}, "run_times": {"this_property": ["Our DFT code, r²SCAN single point with Bader charges (20 atoms, 7×7×7 k-mesh, spin-polarised): 42 s on 16 vCPUs (AMD EPYC)."]}}